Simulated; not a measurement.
{"formula": "FePd3Zn2", "space_group": "P4/mmm", "property": "magnetic moments under pressure", "method": {"name": "r²SCAN, from cells of slightly less and more volume with the shape and atoms relaxed, at 0 K", "program": "dft", "known_error": "In our tests of r²SCAN on three strongly magnetic metals, the net moment's fall with pressure was within 12% of the measured one in two of them, but three times too small in YFe₂, and in 29 crystals whose d ln m/d ln V was 1 or more, another meta-GGA found no magnetic order in half, and typically differed by a factor of two in the rest."}, "notes": ["The remaining notes are on the crystal's structure and ground state.", "r²SCAN puts the magnetic metals Cr, Fe and Co too low in energy beside many of their compounds, so one that has been made can seem unstable, most of all where that element is among its competing phases.", "r²SCAN can give a metal moments that are too large, or that the real one lacks, and can choose the wrong order."], "caution": "The crystal's structure or ground state is in some doubt; see the notes after the results.", "structure": {"cell": {"a": 2.833, "c": 10.378}, "sites": [["Fe", "1a", 0, 0, 0], ["Pd", "1d", 0.5, 0.5, 0.5], ["Pd", "2h", 0.5, 0.5, 0.1689], ["Zn", "2g", 0, 0, 0.3345]], "relaxed_in": "r²SCAN", "starting_structure": "a calculated one from the Alexandria database"}, "values": {"log_moment_slope_with_log_volume": 0.28, "hydrostatic_bulk_modulus_GPa": 165}, "ground_state": {"method": "r²SCAN", "program": "dft", "energy_above_hull_meV_per_atom": 22, "magnetic_order": "antiferromagnetic", "kind_of_order_is_decided_in_this_method": false}, "notes_on_the_results": {"notes": ["With 2% less and more volume (steps of 0.02 in ln V), and the shape and atoms relaxed, in the same magnetic order, the pressure changes by +3.47 and −3.13 GPa, which is a bulk modulus of 165 GPa. Each 1% of volume changes a by 0.32% and c by 0.36%.", "The integral of the spin density's size, which is 0.67 μB per atom, changes by −0.56% when squeezed and by +0.55% when stretched, so d ln m/d ln V is 0.28.", "The remaining notes are on the crystal's structure and ground state.", "The magnetic order is undecided, since the lowest states are too close to rank with confidence."]}, "run_times": {"this_property": ["r²SCAN relaxation in a fixed cell, 5 runs (12 atoms, 576 k-points, spin-polarised): from 17 s (1 step) to 29 s (3 steps) on 16 vCPUs, summing to 2.0 min."]}}